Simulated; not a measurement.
{"formula": "Hf2N2Se", "space_group": "P6_3/mmc", "property": "point defect", "of": {"defect": "Se vacancy"}, "method": {"name": "r²SCAN supercell at one k-point, searched from several starting structures in PBEsol, corrected for its size, and set against HSE06's band edges", "program": "VASP 6.6.1, with our DFT code for the band edges and the permittivity, and pydefect 0.10.1 for the correction", "known_error": "Seven anion vacancies' levels were 0.6 eV from measured ones on average; formation energies were 0.5 eV off for Schottky and Frenkel pairs, nearly all in halides, and a like calculation of neutral oxygen vacancies was 0.8 eV off."}, "notes": ["Charges from +2 to 0 were calculated, in a supercell of 70 atoms whose images lie 9.6 Å apart. There, at one mean-value k-point, away from Γ, VASP relaxed five defect structures with PBEsol, and then, with r²SCAN, the best at each charge that the defect held. A relaxation stops, often at its first step in the second functional, once it is predicted to gain under 4 meV more in the first or 8 meV in the second, and that gain is counted. One that runs out of steps may have up to 50 meV left. The size correction (after Kumagai and Oba) uses a static permittivity of 18 to 28 by axis."], "caution": "Some of these results are doubtful; see the notes after them.", "values": {"host_band_gap_eV": 1.47, "stable_charges": [2, 1, 0], "further_charges_may_be_stable": true, "transition_levels": [{"charges": "+2/+1", "above_valence_band_eV": 1.08, "below_conduction_band_eV": 0.39}, {"charges": "+1/0", "above_valence_band_eV": 1.44, "below_conduction_band_eV": 0.03}], "formation_energy_with_fermi_level_at_valence_band_top_eV": {"+2": -0.55, "+1": 0.53, "0": 1.97}, "formation_energy_with_fermi_level_in_mid_gap_eV": 0.92, "growth_for_these_energies": {"favours_the_defect": "most", "chemical_potentials_from_elements_at_0_K_eV": {"Se": -1.8}, "in_equilibrium_with": ["solid HfN from OQMD"]}, "opposite_growth": {"chemical_potentials_from_elements_at_0_K_eV": {"Se": -0.64}, "in_equilibrium_with": ["N₂ gas at 1000 K and 1 bar", "solid HfSe₂ from the Materials Project"], "adds_to_formation_energy_eV": 1.17}, "unpaired_electrons": {"+2": 0, "+1": 1, "0": 0}, "capture_of_a_carrier": {"charge_before": 1, "captures": "hole", "zero_phonon_line_eV": 1.08, "relaxation_energy_eV": 0.36, "mean_phonon_energy_meV": 49, "huang_rhys_factor": 7.4, "classical_barrier_to_nonradiative_capture_eV": 0.35, "emission_peak_if_radiative_eV": 0.72, "emission_width_at_300_K_eV": 0.37}}, "structure": {"cell": {"a": 3.616, "c": 13.185}, "sites": [["Hf", "4f", "1/3", "2/3", 0.0981], ["N", "4f", "1/3", "2/3", 0.5659], ["Se", "2b", 0, 0, 0.25]], "relaxed_in": "r²SCAN", "starting_structure": "a calculated one from the Open Quantum Materials Database"}, "ground_state": {"method": "r²SCAN", "program": "our DFT code", "energy_above_hull_meV_per_atom": 0, "magnetic_order": "none"}, "notes_on_the_results": {"notes": ["Aligned by the mean electrostatic potential, HSE06's valence-band top lies 0.32 eV below r²SCAN's, and its conduction-band bottom 0.20 eV above r²SCAN's, whose gap is 0.95 eV with the supercell's settings. These values leave out spin–orbit coupling, which narrows the ground state's gap by 0.04 eV. Unless it is said below, a deep level stays put while those edges move, so its depth changes by that edge's shift.", "At a charge of +2, its 6 nearest Hf (at first 2.89 Å away) move about 0.1 Å outwards, and its 6 nearest N (at first 3.20 Å away) move about 0.1 Å inwards. At a charge of +1, with one unpaired electron and 61% of the atoms' spin on six Hf, its 6 nearest Hf (at first 2.89 Å away) move about 0.05 Å outwards, and its 6 nearest N (at first 3.20 Å away) move about 0.05 Å inwards. At a charge of 0, its 6 nearest Hf (at first 2.89 Å away) move by under 0.05 Å on average, and its 6 nearest N (at first 3.20 Å away) move by under 0.05 Å on average.", "At a charge of +1 the defect can capture a hole from the valence-band top, which frees 1.08 eV. The atoms then move, by 2.2 amu^½ Å in mass-weighted distance, and give 0.36 eV to phonons, so the emission peaks at 0.72 eV. Of that relaxation, 0.12 eV is the correction for the cell's size, mostly for the ions' polarisation beyond it. The motion and its forces are only those within the cell. By the forces that set off that motion, the phonons' mean energy is 49 meV, and so the Huang–Rhys factor is 7.4. That makes the band 0.32 eV wide at half its height in the cold, and 0.37 eV at 300 K. The two states' parabolas cross 0.35 eV up, which is the classical barrier to capture without light. Any error in HSE06's gap passes into these energies. Stiff modes rule the phonons' mean energy, so the Huang–Rhys factor is a lower bound. In our tests in GaN, this method's emission peaks were 0.15 to 0.9 eV too low.", "No run was made at a negative charge, since the search stops where PBEsol shows no level of the defect's own for more electrons, so such a state isn't ruled out.", "N₂ is taken as no richer than at 1000 K and 1 bar, and all else is at 0 K. With the Fermi level less than 0.28 eV above the valence-band top its energy is below zero, so it would form until it had pushed the Fermi level back.", "The remaining notes are on the crystal's structure and ground state.", "An estimate puts this formula's other structure higher. It rests on a stored DFT result in VASP's r²SCAN+rVV10, shifted by a fit to the scale of our DFT code's r²SCAN. Only the shift depends on a structure that a learned potential relaxed.", "At its size, the gap in r²SCAN is typically 20 to 40% too narrow, by our tests, and can be under half the real one."]}, "run_times": {"this_property": ["Our DFT code, r²SCAN single point (10 atoms, 98 k-points): 5 s on 4 vCPUs (AMD EPYC).", "Our DFT code, HSE06 single point with band energies (10 atoms, 128 k-points, bands at 1 k-point): 47 s on 16 vCPUs (AMD EPYC).", "Our DFT code, r²SCAN single point with band energies (10 atoms, 192 k-points, bands at 4 k-points): 5 s on 4 vCPUs (AMD EPYC).", "Our DFT code, r²SCAN DFPT Γ-point phonons, permittivity and Born charges with their ground state (10 atoms, 128 k-points, further k-points of its own for the field's response): 25 s on 16 vCPUs (AMD EPYC).", "pydefect, finite-size charge corrections, 7 runs: 2 to 4 s each on 4 vCPUs, summing to 17 s.", "Its runs, timed or not, include those on the perfect crystal, and any on an element, but not those behind its hull of competing phases."]}}